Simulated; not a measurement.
{"formula": "Ba4In2Te2S5", "space_group": "P4/mbm", "property": "electric field gradients and quadrupole couplings", "method": {"name": "r²SCAN+rVV10", "program": "dft", "known_error": "In our tests on 74 crystals, 83 quadrupole couplings of various elements lay typically 10% from the measured ones, and within 25% four times in five, though small ones can be far off."}, "notes": ["The gradients are for atoms at rest. Vzz is the tensor's principal value of largest size. A coupling is the size of eQVzz/h, for the isotope's tabulated quadrupole moment Q (Stone, IAEA, INDC(NDS)-0833, 2021). A site's number counts its element's sites in the structure's order.", "Spin–orbit coupling is left out, which can move the gradients at and beside In and Te. In our tests it moved some heavy elements' by next to nothing, and Bi's in Bi₂Se₃ by over half.", "The remaining notes are on the crystal's structure and ground state.", "The gap in r²SCAN+rVV10 is typically 20 to 30% too narrow, by our tests.", "With spin–orbit coupling a gap in r²SCAN+rVV10 is usually too narrow, so it needn't be nearer the real one than the gap without."], "structure": {"cell": {"a": 8.37, "c": 11.042}, "sites": [["Ba", "4e", 0, 0, 0.2815], ["Ba", "4g", 0.1576, 0.6576, 0], ["In", "4f", 0, 0.5, 0.3396], ["Te", "4h", 0.185, 0.685, 0.5], ["S", "2a", 0, 0, 0], ["S", "8k", 0.3433, 0.8433, 0.1952]], "relaxed_in": "r²SCAN+rVV10", "starting_structure": "a calculated one from the Materials Project"}, "values": {"sites": {"Ba1": {"Vzz_1e21_V_per_m2": -0.47, "asymmetry": 0.0, "isotope": "137Ba", "quadrupole_coupling_size_MHz": 2.68, "highest_NQR_line_MHz": 1.34}, "Ba2": {"Vzz_1e21_V_per_m2": -10.3, "asymmetry": 0.45, "isotope": "137Ba", "quadrupole_coupling_size_MHz": 58.5, "highest_NQR_line_MHz": 30.2}, "In": {"Vzz_1e21_V_per_m2": 4.29, "asymmetry": 0.61, "Vzz_axis": "at right angles to c", "isotope": "115In", "quadrupole_coupling_size_MHz": 80.0, "highest_NQR_line_MHz": 12.9}, "Te": {"Vzz_1e21_V_per_m2": -31.9, "asymmetry": 0.19}, "S1": {"Vzz_1e21_V_per_m2": 0.51, "asymmetry": 0.0, "isotope": "33S", "quadrupole_coupling_size_MHz": 0.863, "highest_NQR_line_MHz": 0.432}, "S2": {"Vzz_1e21_V_per_m2": 7.99, "asymmetry": 0.01, "isotope": "33S", "quadrupole_coupling_size_MHz": 13.4, "highest_NQR_line_MHz": 6.71}}}, "ground_state": {"method": "r²SCAN+rVV10", "program": "dft", "energy_above_hull_meV_per_atom": 0, "magnetic_order": "none"}, "notes_on_the_results": {"notes": ["By Löwdin's projections, In's p orbital along the axis of Vzz holds 0.59 electrons, and the two across it 0.56 each on average. These counts move charge from anions to cations, so they compare only between sites with like neighbours, and to about 0.03 electron. In our tests an imbalance of under 0.2 electron followed the gradient poorly."]}, "run_times": {"this_property": ["r²SCAN+rVV10 single point with electric field gradients (26 atoms, 64 k-points): 13 s on 16 vCPUs (AMD EPYC).", "r²SCAN+rVV10 single point (26 atoms, 64 k-points): 21 s on 16 vCPUs (AMD EPYC).", "Together these used 9.1 vCPU-minutes."]}}